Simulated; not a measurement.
{"material": "amorphous Hf₀.₇Sc₀.₃O₁.₈₅ on GaN", "family": "amorphous insulators on GaN and silicon carbide", "design": {"channel": "GaN", "host": "Hf", "guest": "Sc", "share": 0.3, "nitrogen": 0}, "what": "one periodic stack of amorphous Hf₀.₇Sc₀.₃O₁.₈₅ and GaN(0001), with two interfaces", "formula": "Ga120Hf28Sc12H18N120O83", "method": "Quenched from the melt with the learned potential PET-MAD, and partly relaxed in r²SCAN with the channel's inner planes held. The barriers use this stack's line-up, HSE06 edges for the channel, and dielectric-dependent PBE0 edges for the vibrating glass. The channel is two mirrored halves, whose backs are capped with hydrogen and face each other across a gap.", "check_against_measurements": {"summary": "Barriers for holes were compared with 18 photoemission values from three groups, mostly of simple oxides on GaN. A change of insulator within one group's values was 0.63 eV off, against 1.03 eV for predicting no change, but among the metal oxides alone it was hardly better than predicting no change. Barriers for electrons failed the same check (1.6 eV off, no better than no change), and oxynitrides, the interface's own dipole and the other properties are unchecked.", "properties": {"barrier for holes": {"bar": "missed, with an error in a change of 0.63 eV, where 0.5 was allowed and predicting no change gives 1.03", "least_change_taken_as_resolved": "0.65 eV"}}, "failed": {"barrier for electrons": "an error in a change of 1.63 eV, against a bar of 0.50 and 1.60 for predicting no change"}}, "known_limit": "Against 12 measured cases on GaN and SiC, ten of this method's conduction edges were within about 0.8 eV, as often high as low. MgO's was about 3 eV too low, and that of an oxide of Al and Ti 1.5 eV too high. So a change in the barrier for electrons between insulators was no better than predicting none.", "caveats": ["By our own rule, a cell is partly crystallised if its cations' strongest Bragg peak is over half a perfect crystal's. Glassy ones have 0.15 to 0.4 of it, and some lie between.", "The hybrid's gaps of these glasses can miss those of real films by about 2 eV either way. Silica's is 9.9 eV against a measured 8.9 (Afanas'ev and Stesmans, 2000), and MgO's barriers on GaN are 2.3 eV for holes and 0.1 for electrons, against a measured 1.2 and 2.8 (Supardan and colleagues, 2019)."], "against_photoemission": "This very pair wasn't compared. In the check's HfO₂ on GaN, the barrier for holes is 0.31 eV above the median of 2 series of measurements (whose values span 1.3 eV). This design may miss by another amount.", "quench_ps": 13.8, "partly_crystallised": false, "strongest_bragg_peak_of_the_cations": 0.259, "barriers_ev": {"electrons": 2.06, "holes": 0.991}, "r2scan_gap_at_one_k_point_ev": 2.33, "largest_force_left_ev_angstrom": 0.077, "structure_from_learned_potential": {"lattice_angstrom": [[9.567, 5.524, 0.0], [-9.567, 5.524, 0.0], [0.0, 0.0, 46.964]], "sites_fractional": [["Ga", 0.0012, 0.4987, 0.5968], ["Ga", 0.1656, 0.8321, 0.5965], ["Ga", 0.0012, 0.9981, 0.5983], ["Ga", 0.1709, 0.3318, 0.5978], ["Ga", 0.333, 0.6646, 0.5977], ["Ga", 0.3343, 0.164, 0.5987], ["Ga", 0.4985, 0.4965, 0.5983], ["Ga", 0.6634, 0.8299, 0.5974], ["Ga", 0.5001, 0.0002, 0.5951], ["Ga", 0.6681, 0.3365, 0.5965], ["Ga", 0.8361, 0.6667, 0.597], ["Ga", 0.8361, 0.1667, 0.5967], ["N", 0.1674, 0.6662, 0.5836], ["N", 0.3322, 0.9987, 0.5835], ["N", 0.1677, 0.1643, 0.5844], ["N", 0.335, 0.4998, 0.5837], ["N", 0.4987, 0.8317, 0.5834], ["N", 0.4986, 0.3299, 0.5837], ["N", 0.6663, 0.6644, 0.5846], ["N", 0.8329, 0.998, 0.5842], ["N", 0.6697, 0.1686, 0.5837], ["N", 0.8359, 0.4995, 0.5831], ["N", 0.9998, 0.8334, 0.5833], ["N", 0.0031, 0.3322, 0.5842], ["Ga", 0.1671, 0.6669, 0.5421], ["Ga", 0.3327, 0.0002, 0.542], ["Ga", 0.1669, 0.1663, 0.5426], ["Ga", 0.3338, 0.5001, 0.5423], ["Ga", 0.4996, 0.8325, 0.5419], ["Ga", 0.4993, 0.3328, 0.5423], ["Ga", 0.6664, 0.6661, 0.5425], ["Ga", 0.8334, 0.9995, 0.5424], ["Ga", 0.6674, 0.1673, 0.5419], ["Ga", 0.8339, 0.5001, 0.5418], ["Ga", 0.9997, 0.8335, 0.542], ["Ga", 0.0008, 0.3333, 0.5423], ["N", 0.0, 0.5, 0.5285], ["N", 0.1667, 0.8333, 0.5285], ["N", 0.0, 0.0, 0.5285], ["N", 0.1667, 0.3333, 0.5285], ["N", 0.3333, 0.6667, 0.5285], ["N", 0.3333, 0.1667, 0.5285], ["N", 0.5, 0.5, 0.5285], ["N", 0.6667, 0.8333, 0.5285], ["N", 0.5, 0.0, 0.5285], ["N", 0.6667, 0.3333, 0.5285], ["N", 0.8333, 0.6667, 0.5285], ["N", 0.8333, 0.1667, 0.5285], ["Ga", 0.0, 0.5, 0.4868], ["Ga", 0.1667, 0.8333, 0.4868], ["Ga", 0.0, 0.0, 0.4868], ["Ga", 0.1667, 0.3333, 0.4868], ["Ga", 0.3333, 0.6667, 0.4868], ["Ga", 0.3333, 0.1667, 0.4868], ["Ga", 0.5, 0.5, 0.4868], ["Ga", 0.6667, 0.8333, 0.4868], ["Ga", 0.5, 0.0, 0.4868], ["Ga", 0.6667, 0.3333, 0.4868], ["Ga", 0.8333, 0.6667, 0.4868], ["Ga", 0.8333, 0.1667, 0.4868], ["N", 0.1667, 0.6667, 0.4732], ["N", 0.3333, 1.0, 0.4732], ["N", 0.1667, 0.1667, 0.4732], ["N", 0.3333, 0.5, 0.4732], ["N", 0.5, 0.8333, 0.4732], ["N", 0.5, 0.3333, 0.4732], ["N", 0.6667, 0.6667, 0.4732], ["N", 0.8333, 1.0, 0.4732], ["N", 0.6667, 0.1667, 0.4732], ["N", 0.8333, 0.5, 0.4732], ["N", 0.0, 0.8333, 0.4732], ["N", 1.0, 0.3333, 0.4732], ["Ga", 0.1667, 0.6667, 0.4315], ["Ga", 0.3333, 1.0, 0.4315], ["Ga", 0.1667, 0.1667, 0.4315], ["Ga", 0.3333, 0.5, 0.4315], ["Ga", 0.5, 0.8333, 0.4315], ["Ga", 0.5, 0.3333, 0.4315], ["Ga", 0.6667, 0.6667, 0.4315], ["Ga", 0.8333, 1.0, 0.4315], ["Ga", 0.6667, 0.1667, 0.4315], ["Ga", 0.8333, 0.5, 0.4315], ["Ga", 0.0, 0.8333, 0.4315], ["Ga", 1.0, 0.3333, 0.4315], ["N", 0.0, 0.5, 0.4179], ["N", 0.1667, 0.8333, 0.4179], ["N", 0.0, 0.0, 0.4179], ["N", 0.1667, 0.3333, 0.4179], ["N", 0.3333, 0.6667, 0.4179], ["N", 0.3333, 0.1667, 0.4179], ["N", 0.5, 0.5, 0.4179], ["N", 0.6667, 0.8333, 0.4179], ["N", 0.5, 0.0, 0.4179], ["N", 0.6667, 0.3333, 0.4179], ["N", 0.8333, 0.6667, 0.4179], ["N", 0.8333, 0.1667, 0.4179], ["Ga", 0.0, 0.5, 0.3762], ["Ga", 0.1667, 0.8333, 0.3762], ["Ga", 0.0, 0.0, 0.3762], ["Ga", 0.1667, 0.3333, 0.3762], ["Ga", 0.3333, 0.6667, 0.3762], ["Ga", 0.3333, 0.1667, 0.3762], ["Ga", 0.5, 0.5, 0.3762], ["Ga", 0.6667, 0.8333, 0.3762], ["Ga", 0.5, 0.0, 0.3762], ["Ga", 0.6667, 0.3333, 0.3762], ["Ga", 0.8333, 0.6667, 0.3762], ["Ga", 0.8333, 0.1667, 0.3762], ["N", 0.1667, 0.6667, 0.3626], ["N", 0.3333, 1.0, 0.3626], ["N", 0.1667, 0.1667, 0.3626], ["N", 0.3333, 0.5, 0.3626], ["N", 0.5, 0.8333, 0.3626], ["N", 0.5, 0.3333, 0.3626], ["N", 0.6667, 0.6667, 0.3626], ["N", 0.8333, 1.0, 0.3626], ["N", 0.6667, 0.1667, 0.3626], ["N", 0.8333, 0.5, 0.3626], ["N", 0.0, 0.8333, 0.3626], ["N", 1.0, 0.3333, 0.3626], ["H", 0.3333, 1.0, 0.3409], ["H", 0.1667, 0.1667, 0.3409], ["H", 0.3333, 0.5, 0.3409], ["H", 0.5, 0.8333, 0.3409], ["H", 0.6667, 0.6667, 0.3409], ["H", 0.6667, 0.1667, 0.3409], ["H", 0.8333, 0.5, 0.3409], ["H", 0.0, 0.8333, 0.3409], ["H", 1.0, 0.3333, 0.3409], ["Ga", 0.0012, 0.5048, 0.9991], ["Ga", 0.1683, 0.8379, 0.0], ["Ga", 0.0023, 0.0025, 0.9993], ["Ga", 0.1683, 0.338, 0.9986], ["Ga", 0.3333, 0.6734, 0.0017], ["Ga", 0.3351, 0.1702, 0.0005], ["Ga", 0.4995, 0.503, 0.0009], ["Ga", 0.667, 0.8322, 0.9991], ["Ga", 0.5025, 0.006, 0.0001], ["Ga", 0.6773, 0.3367, 0.0024], ["Ga", 0.8319, 0.6674, 0.0007], ["Ga", 0.8345, 0.1661, 0.0014], ["N", 0.1653, 0.6703, 0.0138], ["N", 0.3346, 0.0031, 0.0138], ["N", 0.1692, 0.1726, 0.0131], ["N", 0.332, 0.5027, 0.0135], ["N", 0.5018, 0.838, 0.0134], ["N", 0.5051, 0.3371, 0.0128], ["N", 0.6649, 0.6676, 0.0143], ["N", 0.8349, 0.998, 0.0138], ["N", 0.6698, 0.1669, 0.0154], ["N", 0.8387, 0.5053, 0.0147], ["N", 0.0002, 0.8356, 0.0131], ["N", 0.0021, 0.3377, 0.0125], ["Ga", 0.166, 0.667, 0.0553], ["Ga", 0.3338, 0.0001, 0.0553], ["Ga", 0.1668, 0.1675, 0.055], ["Ga", 0.3326, 0.4997, 0.0553], ["Ga", 0.501, 0.8345, 0.0551], ["Ga", 0.5008, 0.3339, 0.0552], ["Ga", 0.6666, 0.6672, 0.0554], ["Ga", 0.8334, 0.999, 0.0552], ["Ga", 0.6671, 0.1662, 0.0561], ["Ga", 0.8348, 0.5011, 0.0558], ["Ga", 0.0002, 0.8341, 0.0549], ["Ga", 0.0006, 0.3342, 0.0548], ["N", 0.0, 0.5, 0.0689], ["N", 0.1667, 0.8333, 0.0689], ["N", 0.0, 0.0, 0.0689], ["N", 0.1667, 0.3333, 0.0689], ["N", 0.3333, 0.6667, 0.0689], ["N", 0.3333, 0.1667, 0.0689], ["N", 0.5, 0.5, 0.0689], ["N", 0.6667, 0.8333, 0.0689], ["N", 0.5, 0.0, 0.0689], ["N", 0.6667, 0.3333, 0.0689], ["N", 0.8333, 0.6667, 0.0689], ["N", 0.8333, 0.1667, 0.0689], ["Ga", 0.0, 0.5, 0.1106], ["Ga", 0.1667, 0.8333, 0.1106], ["Ga", 0.0, 0.0, 0.1106], ["Ga", 0.1667, 0.3333, 0.1106], ["Ga", 0.3333, 0.6667, 0.1106], ["Ga", 0.3333, 0.1667, 0.1106], ["Ga", 0.5, 0.5, 0.1106], ["Ga", 0.6667, 0.8333, 0.1106], ["Ga", 0.5, 0.0, 0.1106], ["Ga", 0.6667, 0.3333, 0.1106], ["Ga", 0.8333, 0.6667, 0.1106], ["Ga", 0.8333, 0.1667, 0.1106], ["N", 0.1667, 0.6667, 0.1242], ["N", 0.3333, 1.0, 0.1242], ["N", 0.1667, 0.1667, 0.1242], ["N", 0.3333, 0.5, 0.1242], ["N", 0.5, 0.8333, 0.1242], ["N", 0.5, 0.3333, 0.1242], ["N", 0.6667, 0.6667, 0.1242], ["N", 0.8333, 1.0, 0.1242], ["N", 0.6667, 0.1667, 0.1242], ["N", 0.8333, 0.5, 0.1242], ["N", 0.0, 0.8333, 0.1242], ["N", 1.0, 0.3333, 0.1242], ["Ga", 0.1667, 0.6667, 0.1659], ["Ga", 0.3333, 1.0, 0.1659], ["Ga", 0.1667, 0.1667, 0.1659], ["Ga", 0.3333, 0.5, 0.1659], ["Ga", 0.5, 0.8333, 0.1659], ["Ga", 0.5, 0.3333, 0.1659], ["Ga", 0.6667, 0.6667, 0.1659], ["Ga", 0.8333, 1.0, 0.1659], ["Ga", 0.6667, 0.1667, 0.1659], ["Ga", 0.8333, 0.5, 0.1659], ["Ga", 0.0, 0.8333, 0.1659], ["Ga", 1.0, 0.3333, 0.1659], ["N", 0.0, 0.5, 0.1795], ["N", 0.1667, 0.8333, 0.1795], ["N", 0.0, 0.0, 0.1795], ["N", 0.1667, 0.3333, 0.1795], ["N", 0.3333, 0.6667, 0.1795], ["N", 0.3333, 0.1667, 0.1795], ["N", 0.5, 0.5, 0.1795], ["N", 0.6667, 0.8333, 0.1795], ["N", 0.5, 0.0, 0.1795], ["N", 0.6667, 0.3333, 0.1795], ["N", 0.8333, 0.6667, 0.1795], ["N", 0.8333, 0.1667, 0.1795], ["Ga", 0.0, 0.5, 0.2212], ["Ga", 0.1667, 0.8333, 0.2212], ["Ga", 0.0, 0.0, 0.2212], ["Ga", 0.1667, 0.3333, 0.2212], ["Ga", 0.3333, 0.6667, 0.2212], ["Ga", 0.3333, 0.1667, 0.2212], ["Ga", 0.5, 0.5, 0.2212], ["Ga", 0.6667, 0.8333, 0.2212], ["Ga", 0.5, 0.0, 0.2212], ["Ga", 0.6667, 0.3333, 0.2212], ["Ga", 0.8333, 0.6667, 0.2212], ["Ga", 0.8333, 0.1667, 0.2212], ["N", 0.1667, 0.6667, 0.2348], ["N", 0.3333, 1.0, 0.2348], ["N", 0.1667, 0.1667, 0.2348], ["N", 0.3333, 0.5, 0.2348], ["N", 0.5, 0.8333, 0.2348], ["N", 0.5, 0.3333, 0.2348], ["N", 0.6667, 0.6667, 0.2348], ["N", 0.8333, 1.0, 0.2348], ["N", 0.6667, 0.1667, 0.2348], ["N", 0.8333, 0.5, 0.2348], ["N", 0.0, 0.8333, 0.2348], ["N", 1.0, 0.3333, 0.2348], ["H", 0.3333, 1.0, 0.2566], ["H", 0.1667, 0.1667, 0.2566], ["H", 0.3333, 0.5, 0.2566], ["H", 0.5, 0.8333, 0.2566], ["H", 0.6667, 0.6667, 0.2566], ["H", 0.6667, 0.1667, 0.2566], ["H", 0.8333, 0.5, 0.2566], ["H", 0.0, 0.8333, 0.2566], ["H", 1.0, 0.3333, 0.2566], ["O", 0.8281, 0.1603, 0.6375], ["O", 0.9658, 0.9324, 0.7944], ["O", 0.8368, 0.4314, 0.8021], ["Hf", 0.1663, 0.4843, 0.6618], ["O", 0.4143, 0.9785, 0.8499], ["O", 0.687, 0.2099, 0.9072], ["Sc", 0.3353, 0.3195, 0.6626], ["Hf", 0.0081, 0.1739, 0.9357], ["O", 0.6537, 0.002, 0.6784], ["Hf", 0.8254, 0.9896, 0.6567], ["Sc", 0.3047, 0.7829, 0.7159], ["O", 0.0381, 0.0309, 0.9603], ["Hf", 0.655, 0.5943, 0.9348], ["Hf", 0.5085, 0.5752, 0.712], ["O", 0.3892, 0.0816, 0.911], ["O", 0.9485, 0.3789, 0.8546], ["O", 0.0801, 0.7287, 0.8025], ["Hf", 0.5198, 0.0485, 0.8868], ["Sc", 0.4202, 0.0218, 0.7678], ["Hf", 0.5567, 0.934, 0.8236], ["O", 0.4719, 0.7538, 0.699], ["O", 0.379, 0.4363, 0.7409], ["O", 0.0534, 0.3553, 0.6915], ["Hf", 0.7672, 0.8383, 0.7726], ["O", 0.1776, 0.0492, 0.7462], ["Hf", 0.9792, 0.5427, 0.8309], ["O", 0.7468, 0.3316, 0.7509], ["O", 0.8436, 0.6445, 0.6357], ["O", 0.6535, 0.8406, 0.637], ["O", 0.7722, 0.7392, 0.9055], ["O", 0.6749, 0.3394, 0.6363], ["Sc", 0.1873, 0.4196, 0.7239], ["O", 0.6799, 0.5281, 0.7344], ["Hf", 0.0812, 0.8723, 0.7676], ["O", 0.3422, 0.9277, 0.6831], ["O", 0.7689, 0.0282, 0.7548], ["O", 0.2395, 0.8387, 0.753], ["O", 0.4973, 0.9549, 0.736], ["O", 0.4518, 0.2095, 0.7524], ["O", 0.0207, 0.5065, 0.6365], ["O", 0.326, 0.4821, 0.6872], ["O", 0.8466, 0.1444, 0.9627], ["O", 0.6854, 0.0609, 0.8593], ["O", 0.1707, 0.8484, 0.9602], ["O", 0.9591, 0.6652, 0.7482], ["Sc", 0.6676, 0.9942, 0.9432], ["Sc", 0.048, 0.072, 0.719], ["Hf", 0.3319, 0.5417, 0.9387], ["O", 0.9379, 0.5862, 0.9103], ["O", 0.1825, 0.6984, 0.8523], ["O", 0.4786, 0.5139, 0.9609], ["Sc", 0.2791, 0.2496, 0.7633], ["O", 0.8448, 0.5473, 0.6873], ["Hf", 0.2161, 0.9859, 0.6664], ["O", 0.632, 0.223, 0.6931], ["O", 0.1722, 0.3526, 0.9568], ["O", 0.0012, 0.5224, 0.9589], ["O", 0.8169, 0.0285, 0.9089], ["O", 0.2507, 0.4609, 0.8555], ["O", 0.0323, 0.8261, 0.6879], ["O", 0.0085, 0.1683, 0.8569], ["Hf", 0.8528, 0.704, 0.7117], ["Hf", 0.8335, 0.4018, 0.9296], ["O", 0.076, 0.9232, 0.8495], ["O", 0.6428, 0.4178, 0.9227], ["Hf", 0.9394, 0.7784, 0.8789], ["O", 0.9585, 0.3145, 0.9144], ["O", 0.5335, 0.9022, 0.9072], ["O", 0.2619, 0.002, 0.7964], ["O", 0.9854, 0.9918, 0.6375], ["Hf", 0.5947, 0.3185, 0.7234], ["O", 0.1612, 0.6465, 0.6842], ["Sc", 0.7896, 0.1975, 0.7781], ["O", 0.146, 0.8301, 0.6359], ["Sc", 0.5272, 0.2116, 0.9418], ["O", 0.8878, 0.6248, 0.8537], ["O", 0.7134, 0.3229, 0.9646], ["O", 0.5059, 0.0112, 0.6346], ["Sc", 0.2181, 0.6716, 0.7792], ["O", 0.242, 0.605, 0.7422], ["O", 0.3108, 0.6705, 0.9623], ["Hf", 0.9183, 0.0033, 0.8286], ["O", 0.2005, 0.1385, 0.6879], ["O", 0.2339, 0.6173, 0.9098], ["O", 0.1045, 0.238, 0.7432], ["O", 0.7158, 0.9036, 0.8101], ["O", 0.6001, 0.0883, 0.7952], ["Hf", 0.2165, 0.886, 0.8308], ["O", 0.5111, 0.7728, 0.8564], ["Hf", 0.6611, 0.1706, 0.6558], ["Sc", 0.4688, 0.8365, 0.6589], ["O", 0.1363, 0.1398, 0.9119], ["O", 0.7435, 0.6579, 0.7863], ["O", 0.4979, 0.6334, 0.9097], ["O", 0.6559, 0.8274, 0.9599], ["O", 0.3335, 0.6659, 0.6371], ["O", 0.347, 0.1685, 0.9609], ["O", 0.6912, 0.6742, 0.6871], ["Hf", 0.6489, 0.931, 0.7194], ["O", 0.5124, 0.3966, 0.6914], ["O", 0.7986, 0.6417, 0.9628], ["O", 0.1929, 0.3455, 0.637], ["O", 0.4988, 0.4689, 0.6369], ["O", 0.2291, 0.2847, 0.8018], ["O", 0.8564, 0.9823, 0.698], ["Hf", 0.3108, 0.6418, 0.8693], ["O", 0.3239, 0.1504, 0.6384], ["O", 0.9223, 0.1797, 0.807], ["O", 0.5296, 0.041, 0.9613], ["O", 0.917, 0.8683, 0.7415], ["O", 0.1199, 0.5005, 0.8053], ["O", 0.1077, 0.8473, 0.9076], ["Hf", 0.0087, 0.6568, 0.6607], ["Hf", 0.8717, 0.2068, 0.8775], ["Hf", 0.1952, 0.0254, 0.933], ["O", 0.6287, 0.7534, 0.7394], ["Hf", 0.1166, 0.3355, 0.8243], ["O", 0.3802, 0.819, 0.8021], ["Sc", 0.6714, 0.5096, 0.6593], ["Hf", 0.1178, 0.6884, 0.932], ["O", 0.8172, 0.8657, 0.8603], ["Hf", 0.6618, 0.8292, 0.8887], ["Hf", 0.7972, 0.5259, 0.7701]]}, "structure_after_r2scan": {"lattice_angstrom": [[9.567, 5.524, 0.0], [-9.567, 5.524, 0.0], [0.0, 0.0, 46.964]], "sites_fractional": [["Ga", 0.0001, 0.4976, 0.5968], ["Ga", 0.1642, 0.831, 0.5967], ["Ga", 0.9996, 0.997, 0.5982], ["Ga", 0.1695, 0.3307, 0.5979], ["Ga", 0.3315, 0.6628, 0.5976], ["Ga", 0.3329, 0.1629, 0.5988], ["Ga", 0.4972, 0.4948, 0.5984], ["Ga", 0.6625, 0.829, 0.5973], ["Ga", 0.4984, 0.9983, 0.5954], ["Ga", 0.6668, 0.3345, 0.5966], ["Ga", 0.8345, 0.6649, 0.5972], ["Ga", 0.8343, 0.1655, 0.5968], ["N", 0.1662, 0.6653, 0.5836], ["N", 0.3311, 0.9976, 0.5837], ["N", 0.1666, 0.1635, 0.5844], ["N", 0.334, 0.4983, 0.5837], ["N", 0.4976, 0.8304, 0.5834], ["N", 0.4976, 0.3286, 0.5838], ["N", 0.6651, 0.6632, 0.5846], ["N", 0.8315, 0.9973, 0.5841], ["N", 0.668, 0.1667, 0.5837], ["N", 0.8345, 0.4979, 0.5831], ["N", 0.9984, 0.8319, 0.5833], ["N", 0.0018, 0.331, 0.5843], ["Ga", 0.167, 0.6668, 0.5422], ["Ga", 0.3327, 0.0002, 0.5421], ["Ga", 0.1668, 0.1663, 0.5427], ["Ga", 0.3337, 0.4999, 0.5424], ["Ga", 0.4996, 0.8325, 0.5421], ["Ga", 0.4992, 0.3326, 0.5424], ["Ga", 0.6663, 0.6659, 0.5427], ["Ga", 0.8333, 0.9995, 0.5425], ["Ga", 0.6672, 0.1672, 0.542], ["Ga", 0.8337, 0.4999, 0.542], ["Ga", 0.9996, 0.8334, 0.5422], ["Ga", 0.0007, 0.3332, 0.5424], ["N", 0.0, 0.5, 0.5285], ["N", 0.1667, 0.8333, 0.5285], ["N", 0.0, 0.0, 0.5285], ["N", 0.1667, 0.3333, 0.5285], ["N", 0.3333, 0.6667, 0.5285], ["N", 0.3333, 0.1667, 0.5285], ["N", 0.5, 0.5, 0.5285], ["N", 0.6667, 0.8333, 0.5285], ["N", 0.5, 0.0, 0.5285], ["N", 0.6667, 0.3333, 0.5285], ["N", 0.8333, 0.6667, 0.5285], ["N", 0.8333, 0.1667, 0.5285], ["Ga", 0.0, 0.5, 0.4868], ["Ga", 0.1667, 0.8333, 0.4868], ["Ga", 0.0, 0.0, 0.4868], ["Ga", 0.1667, 0.3333, 0.4868], ["Ga", 0.3333, 0.6667, 0.4868], ["Ga", 0.3333, 0.1667, 0.4868], ["Ga", 0.5, 0.5, 0.4868], ["Ga", 0.6667, 0.8333, 0.4868], ["Ga", 0.5, 0.0, 0.4868], ["Ga", 0.6667, 0.3333, 0.4868], ["Ga", 0.8333, 0.6667, 0.4868], ["Ga", 0.8333, 0.1667, 0.4868], ["N", 0.1667, 0.6667, 0.4732], ["N", 0.3333, 1.0, 0.4732], ["N", 0.1667, 0.1667, 0.4732], ["N", 0.3333, 0.5, 0.4732], ["N", 0.5, 0.8333, 0.4732], ["N", 0.5, 0.3333, 0.4732], ["N", 0.6667, 0.6667, 0.4732], ["N", 0.8333, 1.0, 0.4732], ["N", 0.6667, 0.1667, 0.4732], ["N", 0.8333, 0.5, 0.4732], ["N", 0.0, 0.8333, 0.4732], ["N", 1.0, 0.3333, 0.4732], ["Ga", 0.1667, 0.6667, 0.4315], ["Ga", 0.3333, 1.0, 0.4315], ["Ga", 0.1667, 0.1667, 0.4315], ["Ga", 0.3333, 0.5, 0.4315], ["Ga", 0.5, 0.8333, 0.4315], ["Ga", 0.5, 0.3333, 0.4315], ["Ga", 0.6667, 0.6667, 0.4315], ["Ga", 0.8333, 1.0, 0.4315], ["Ga", 0.6667, 0.1667, 0.4315], ["Ga", 0.8333, 0.5, 0.4315], ["Ga", 0.0, 0.8333, 0.4315], ["Ga", 1.0, 0.3333, 0.4315], ["N", 0.0, 0.5, 0.4179], ["N", 0.1667, 0.8333, 0.4179], ["N", 0.0, 0.0, 0.4179], ["N", 0.1667, 0.3333, 0.4179], ["N", 0.3333, 0.6667, 0.4179], ["N", 0.3333, 0.1667, 0.4179], ["N", 0.5, 0.5, 0.4179], ["N", 0.6667, 0.8333, 0.4179], ["N", 0.5, 0.0, 0.4179], ["N", 0.6667, 0.3333, 0.4179], ["N", 0.8333, 0.6667, 0.4179], ["N", 0.8333, 0.1667, 0.4179], ["Ga", 0.0, 0.5, 0.3762], ["Ga", 0.1667, 0.8333, 0.3762], ["Ga", 0.0, 0.0, 0.3762], ["Ga", 0.1667, 0.3333, 0.3762], ["Ga", 0.3333, 0.6667, 0.3762], ["Ga", 0.3333, 0.1667, 0.3762], ["Ga", 0.5, 0.5, 0.3762], ["Ga", 0.6667, 0.8333, 0.3762], ["Ga", 0.5, 0.0, 0.3762], ["Ga", 0.6667, 0.3333, 0.3762], ["Ga", 0.8333, 0.6667, 0.3762], ["Ga", 0.8333, 0.1667, 0.3762], ["N", 0.1667, 0.6667, 0.3626], ["N", 0.3333, 1.0, 0.3626], ["N", 0.1667, 0.1667, 0.3626], ["N", 0.3333, 0.5, 0.3626], ["N", 0.5, 0.8333, 0.3626], ["N", 0.5, 0.3333, 0.3626], ["N", 0.6667, 0.6667, 0.3626], ["N", 0.8333, 1.0, 0.3626], ["N", 0.6667, 0.1667, 0.3626], ["N", 0.8333, 0.5, 0.3626], ["N", 0.0, 0.8333, 0.3626], ["N", 1.0, 0.3333, 0.3626], ["H", 0.3333, 1.0, 0.3409], ["H", 0.1667, 0.1667, 0.3409], ["H", 0.3333, 0.5, 0.3409], ["H", 0.5, 0.8333, 0.3409], ["H", 0.6667, 0.6667, 0.3409], ["H", 0.6667, 0.1667, 0.3409], ["H", 0.8333, 0.5, 0.3409], ["H", 0.0, 0.8333, 0.3409], ["H", 1.0, 0.3333, 0.3409], ["Ga", 0.0006, 0.5047, 0.9989], ["Ga", 0.1678, 0.8373, 0.9997], ["Ga", 0.0016, 0.002, 0.9992], ["Ga", 0.1676, 0.3377, 0.9984], ["Ga", 0.3332, 0.6731, 0.0017], ["Ga", 0.3342, 0.1695, 0.0003], ["Ga", 0.4988, 0.5032, 0.0006], ["Ga", 0.6666, 0.8319, 0.9988], ["Ga", 0.5022, 0.0061, 0.0], ["Ga", 0.6763, 0.3362, 0.0022], ["Ga", 0.8315, 0.6672, 0.0003], ["Ga", 0.8336, 0.1658, 0.0012], ["N", 0.1648, 0.6701, 0.0138], ["N", 0.334, 0.0028, 0.0137], ["N", 0.1687, 0.1725, 0.013], ["N", 0.3314, 0.5023, 0.0135], ["N", 0.502, 0.8382, 0.0134], ["N", 0.5042, 0.3369, 0.0127], ["N", 0.6646, 0.6674, 0.0141], ["N", 0.8345, 0.9979, 0.0137], ["N", 0.6696, 0.1671, 0.0153], ["N", 0.8381, 0.505, 0.0145], ["N", 0.0, 0.8353, 0.013], ["N", 0.0016, 0.3375, 0.0125], ["Ga", 0.1658, 0.667, 0.0552], ["Ga", 0.3336, 0.0, 0.0552], ["Ga", 0.1666, 0.1676, 0.0548], ["Ga", 0.3325, 0.4997, 0.0552], ["Ga", 0.5011, 0.8346, 0.055], ["Ga", 0.5006, 0.3339, 0.055], ["Ga", 0.6666, 0.6673, 0.0553], ["Ga", 0.8333, 0.9989, 0.055], ["Ga", 0.6669, 0.166, 0.056], ["Ga", 0.8346, 0.5012, 0.0556], ["Ga", 0.9999, 0.8337, 0.0548], ["Ga", 0.0006, 0.3343, 0.0547], ["N", 0.0, 0.5, 0.0689], ["N", 0.1667, 0.8333, 0.0689], ["N", 0.0, 0.0, 0.0689], ["N", 0.1667, 0.3333, 0.0689], ["N", 0.3333, 0.6667, 0.0689], ["N", 0.3333, 0.1667, 0.0689], ["N", 0.5, 0.5, 0.0689], ["N", 0.6667, 0.8333, 0.0689], ["N", 0.5, 0.0, 0.0689], ["N", 0.6667, 0.3333, 0.0689], ["N", 0.8333, 0.6667, 0.0689], ["N", 0.8333, 0.1667, 0.0689], ["Ga", 0.0, 0.5, 0.1106], ["Ga", 0.1667, 0.8333, 0.1106], ["Ga", 0.0, 0.0, 0.1106], ["Ga", 0.1667, 0.3333, 0.1106], ["Ga", 0.3333, 0.6667, 0.1106], ["Ga", 0.3333, 0.1667, 0.1106], ["Ga", 0.5, 0.5, 0.1106], ["Ga", 0.6667, 0.8333, 0.1106], ["Ga", 0.5, 0.0, 0.1106], ["Ga", 0.6667, 0.3333, 0.1106], ["Ga", 0.8333, 0.6667, 0.1106], ["Ga", 0.8333, 0.1667, 0.1106], ["N", 0.1667, 0.6667, 0.1242], ["N", 0.3333, 1.0, 0.1242], ["N", 0.1667, 0.1667, 0.1242], ["N", 0.3333, 0.5, 0.1242], ["N", 0.5, 0.8333, 0.1242], ["N", 0.5, 0.3333, 0.1242], ["N", 0.6667, 0.6667, 0.1242], ["N", 0.8333, 1.0, 0.1242], ["N", 0.6667, 0.1667, 0.1242], ["N", 0.8333, 0.5, 0.1242], ["N", 0.0, 0.8333, 0.1242], ["N", 1.0, 0.3333, 0.1242], ["Ga", 0.1667, 0.6667, 0.1659], ["Ga", 0.3333, 1.0, 0.1659], ["Ga", 0.1667, 0.1667, 0.1659], ["Ga", 0.3333, 0.5, 0.1659], ["Ga", 0.5, 0.8333, 0.1659], ["Ga", 0.5, 0.3333, 0.1659], ["Ga", 0.6667, 0.6667, 0.1659], ["Ga", 0.8333, 1.0, 0.1659], ["Ga", 0.6667, 0.1667, 0.1659], ["Ga", 0.8333, 0.5, 0.1659], ["Ga", 0.0, 0.8333, 0.1659], ["Ga", 1.0, 0.3333, 0.1659], ["N", 0.0, 0.5, 0.1795], ["N", 0.1667, 0.8333, 0.1795], ["N", 0.0, 0.0, 0.1795], ["N", 0.1667, 0.3333, 0.1795], ["N", 0.3333, 0.6667, 0.1795], ["N", 0.3333, 0.1667, 0.1795], ["N", 0.5, 0.5, 0.1795], ["N", 0.6667, 0.8333, 0.1795], ["N", 0.5, 0.0, 0.1795], ["N", 0.6667, 0.3333, 0.1795], ["N", 0.8333, 0.6667, 0.1795], ["N", 0.8333, 0.1667, 0.1795], ["Ga", 0.0, 0.5, 0.2212], ["Ga", 0.1667, 0.8333, 0.2212], ["Ga", 0.0, 0.0, 0.2212], ["Ga", 0.1667, 0.3333, 0.2212], ["Ga", 0.3333, 0.6667, 0.2212], ["Ga", 0.3333, 0.1667, 0.2212], ["Ga", 0.5, 0.5, 0.2212], ["Ga", 0.6667, 0.8333, 0.2212], ["Ga", 0.5, 0.0, 0.2212], ["Ga", 0.6667, 0.3333, 0.2212], ["Ga", 0.8333, 0.6667, 0.2212], ["Ga", 0.8333, 0.1667, 0.2212], ["N", 0.1667, 0.6667, 0.2348], ["N", 0.3333, 1.0, 0.2348], ["N", 0.1667, 0.1667, 0.2348], ["N", 0.3333, 0.5, 0.2348], ["N", 0.5, 0.8333, 0.2348], ["N", 0.5, 0.3333, 0.2348], ["N", 0.6667, 0.6667, 0.2348], ["N", 0.8333, 1.0, 0.2348], ["N", 0.6667, 0.1667, 0.2348], ["N", 0.8333, 0.5, 0.2348], ["N", 0.0, 0.8333, 0.2348], ["N", 1.0, 0.3333, 0.2348], ["H", 0.3333, 1.0, 0.2566], ["H", 0.1667, 0.1667, 0.2566], ["H", 0.3333, 0.5, 0.2566], ["H", 0.5, 0.8333, 0.2566], ["H", 0.6667, 0.6667, 0.2566], ["H", 0.6667, 0.1667, 0.2566], ["H", 0.8333, 0.5, 0.2566], ["H", 0.0, 0.8333, 0.2566], ["H", 1.0, 0.3333, 0.2566], ["O", 0.8236, 0.1566, 0.6375], ["O", 0.9618, 0.9256, 0.7944], ["O", 0.84, 0.4308, 0.8018], ["Hf", 0.1629, 0.4815, 0.6622], ["O", 0.4152, 0.9798, 0.8495], ["O", 0.6824, 0.2084, 0.9073], ["Sc", 0.3312, 0.3161, 0.6629], ["Hf", 0.005, 0.1714, 0.9356], ["O", 0.6514, 0.999, 0.6788], ["Hf", 0.8231, 0.9873, 0.657], ["Sc", 0.3019, 0.7803, 0.7158], ["O", 0.0343, 0.0281, 0.9602], ["Hf", 0.6525, 0.5942, 0.9348], ["Hf", 0.5036, 0.5697, 0.7124], ["O", 0.385, 0.0776, 0.911], ["O", 0.9456, 0.3746, 0.8543], ["O", 0.0808, 0.7247, 0.8026], ["Hf", 0.5181, 0.049, 0.8866], ["Sc", 0.4182, 0.0146, 0.7686], ["Hf", 0.555, 0.9324, 0.8238], ["O", 0.4688, 0.7498, 0.6989], ["O", 0.3749, 0.4278, 0.741], ["O", 0.0487, 0.3526, 0.6917], ["Hf", 0.7628, 0.8306, 0.7727], ["O", 0.1712, 0.042, 0.7462], ["Hf", 0.9812, 0.5404, 0.8308], ["O", 0.7384, 0.3238, 0.7512], ["O", 0.8397, 0.6411, 0.6357], ["O", 0.6522, 0.8393, 0.6369], ["O", 0.7662, 0.7347, 0.9047], ["O", 0.6712, 0.3338, 0.6362], ["Sc", 0.1829, 0.4127, 0.7241], ["O", 0.6754, 0.5215, 0.7342], ["Hf", 0.0781, 0.8663, 0.7679], ["O", 0.3362, 0.9278, 0.684], ["O", 0.7678, 0.0245, 0.7544], ["O", 0.2364, 0.8332, 0.753], ["O", 0.494, 0.9505, 0.7359], ["O", 0.4442, 0.2007, 0.7529], ["O", 0.0191, 0.5053, 0.6364], ["O", 0.3217, 0.4786, 0.6874], ["O", 0.8428, 0.1426, 0.9625], ["O", 0.6832, 0.0578, 0.8594], ["O", 0.1667, 0.8462, 0.9601], ["O", 0.9549, 0.6591, 0.7483], ["Sc", 0.6638, 0.9919, 0.9429], ["Sc", 0.0419, 0.0657, 0.7195], ["Hf", 0.3285, 0.5412, 0.9386], ["O", 0.9327, 0.5833, 0.9102], ["O", 0.1874, 0.6956, 0.8523], ["O", 0.4762, 0.5143, 0.9608], ["Sc", 0.2738, 0.2411, 0.7639], ["O", 0.8433, 0.5447, 0.6871], ["Hf", 0.2111, 0.984, 0.6668], ["O", 0.6293, 0.2219, 0.6934], ["O", 0.1693, 0.3509, 0.9569], ["O", 0.9985, 0.5213, 0.9588], ["O", 0.8141, 0.0262, 0.909], ["O", 0.25, 0.4585, 0.8563], ["O", 0.0271, 0.8232, 0.6877], ["O", 0.0052, 0.1649, 0.8569], ["Hf", 0.8491, 0.6992, 0.7117], ["Hf", 0.8304, 0.3998, 0.9295], ["O", 0.0762, 0.9184, 0.8494], ["O", 0.6382, 0.4167, 0.923], ["Hf", 0.9361, 0.7764, 0.8782], ["O", 0.9555, 0.3117, 0.9143], ["O", 0.5309, 0.9022, 0.9069], ["O", 0.258, 0.9969, 0.7964], ["O", 0.9815, 0.9904, 0.6371], ["Hf", 0.5859, 0.3115, 0.7239], ["O", 0.1603, 0.6462, 0.6836], ["Sc", 0.789, 0.1928, 0.7776], ["O", 0.144, 0.8293, 0.6359], ["Sc", 0.5236, 0.2105, 0.9414], ["O", 0.8891, 0.6236, 0.8533], ["O", 0.7094, 0.3202, 0.9644], ["O", 0.503, 0.006, 0.6349], ["Sc", 0.2172, 0.6673, 0.7792], ["O", 0.2393, 0.6003, 0.7418], ["O", 0.3109, 0.6702, 0.9626], ["Hf", 0.9155, 0.0016, 0.8277], ["O", 0.1936, 0.1364, 0.6879], ["O", 0.2271, 0.613, 0.9103], ["O", 0.1002, 0.2319, 0.7438], ["O", 0.7131, 0.9003, 0.8099], ["O", 0.6003, 0.0851, 0.7951], ["Hf", 0.2172, 0.8825, 0.8308], ["O", 0.5105, 0.7708, 0.8561], ["Hf", 0.6566, 0.166, 0.6564], ["Sc", 0.4696, 0.8306, 0.6587], ["O", 0.1329, 0.1376, 0.9118], ["O", 0.7374, 0.6502, 0.7859], ["O", 0.4898, 0.6313, 0.9088], ["O", 0.6547, 0.8254, 0.9596], ["O", 0.3325, 0.6629, 0.6368], ["O", 0.3439, 0.1664, 0.9608], ["O", 0.6859, 0.6674, 0.6874], ["Hf", 0.6451, 0.9255, 0.7197], ["O", 0.5069, 0.391, 0.6914], ["O", 0.7971, 0.6411, 0.9624], ["O", 0.1895, 0.3433, 0.637], ["O", 0.4967, 0.466, 0.6369], ["O", 0.2224, 0.2751, 0.8027], ["O", 0.8512, 0.9732, 0.6981], ["Hf", 0.3131, 0.6383, 0.8705], ["O", 0.3201, 0.1479, 0.6384], ["O", 0.921, 0.1771, 0.8068], ["O", 0.5271, 0.0393, 0.9612], ["O", 0.9116, 0.8613, 0.7418], ["O", 0.1215, 0.4974, 0.8055], ["O", 0.1024, 0.8451, 0.9074], ["Hf", 0.0066, 0.6553, 0.6607], ["Hf", 0.8698, 0.2038, 0.8773], ["Hf", 0.1915, 0.0227, 0.9327], ["O", 0.6214, 0.747, 0.7401], ["Hf", 0.1155, 0.3325, 0.8251], ["O", 0.3794, 0.82, 0.8017], ["Sc", 0.668, 0.5038, 0.6596], ["Hf", 0.1125, 0.6866, 0.9316], ["O", 0.8163, 0.8657, 0.86], ["Hf", 0.661, 0.8292, 0.8881], ["Hf", 0.793, 0.5194, 0.7699]]}, "definitions": "The barrier for holes is the channel's valence edge less the insulator's, and that for electrons is the insulator's conduction edge less the channel's. By our own rule, the glass's valence edge passes over one filled level for every 20 anions, which in oxides usually puts it 0.2 to 0.7 eV under the highest, and with nitrogen can put it further. Its conduction edge passes over up to as many empty levels that are spread over fewer than ten atoms.", "run_times": ["r²SCAN and HSE06 on the channel's crystal (4 atoms): 11 s on 16 vCPUs (Intel Xeon).", "melt, quench and vibrations of the glass with PET-MAD, 6 runs (97 atoms): 1,925 to 2,149 s each on 4 vCPUs (AMD EPYC).", "r²SCAN relaxation of the glass in the DFT code, 6 runs (97 atoms): 108 to 354 s each on 16 vCPUs (AMD EPYC, Intel Xeon).", "levels of the glass in the DFT code, once with HSE06 and twice with dielectric-dependent PBE0, 6 runs (97 atoms): 325 to 1,279 s each on 16 vCPUs (AMD EPYC, Intel Xeon).", "melt and quench of the insulator on the channel with PET-MAD, 10 runs (291 atoms): 1,119 to 1,877 s each on 16 vCPUs (AMD EPYC).", "r²SCAN relaxation of the stack in the DFT code, 10 runs (381 atoms): 433 to 1,023 s each on 16 vCPUs (AMD EPYC, Intel Xeon)."]}